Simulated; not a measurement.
{"formula": "CaHfBi2", "space_group": "R3m", "property": "orbital make-up of the electronic states", "method": {"name": "r²SCAN+rVV10, with Löwdin's projections of the states", "program": "our DFT code", "known_error": "In our tests on 61 crystals, our DFT code and VASP agreed within 0.05 eV on a centre and 1 point on a share nine times in ten, but another choice of orbitals often changes a share by 10 to 60% of itself, and typically moves a centre by 0.1 eV, or by 0.3 for an early metal's d and 0.7 for a metal's p."}, "notes": ["Our DFT code projects the states on free atoms' orbitals, made orthogonal by Löwdin's method, and our own script averages over energy, so counts and shares are approximate.", "A shell's centre is the mean energy of the middle 80% of its filled states, over all its element's atoms, and its marks are the means around their 10% and 90% points. Its count includes its share of the bonds, so a formally empty shell has one too.", "Energies are from the Fermi level, and states are counted down to −17 eV. A shell may have gaps between its marks, so its centre is a mean and needn't be a level. Weight in a distant band can pull a mark far out, and the centre too.", "Densities of states are of both spins, and are converged to about 5%, except beside narrow peaks and in dips. Those at the Fermi level are averaged over about 0.1 eV, so beside a steep edge they take in its tail.", "The rest of the states lies in shells that aren't named, such as most elements' outer s, or in no orbital, as between the atoms. Most metals' empty p shells aren't projected on, so their neighbours' counts and shares take in part of that weight.", "The empty d shell of Ca is projected on for the shares, and not for the counts.", "The d shell of Ca is wide enough to take in part of the neighbours' states, so its weight at the Fermi level can be too high.", "These states are calculated without spin–orbit coupling, which would split Bi 6p and Hf 5d."], "values": {"filled_shells": {"Hf 5d": {"electrons_per_atom": 2.8, "centre_eV": null, "lower_mark_eV": null, "upper_mark_eV": -1.0}, "Bi 6s": {"electrons_per_atom": 1.7, "centre_eV": -11.12, "lower_mark_eV": -11.8, "upper_mark_eV": -9.2}, "Bi 6p": {"electrons_per_atom": 4.1, "centre_eV": -2.64, "lower_mark_eV": -4.4, "upper_mark_eV": -1.1}}, "states_at_the_fermi_level_per_eV_per_atom": 0.25, "mean_states_per_eV_per_atom_in_ranges_from_the_fermi_level": {"−1.5 to 0 eV": 0.35, "−0.3 to 0 eV": 0.19, "0 to 0.3 eV": 0.3, "0 to 1.5 eV": 0.65}, "shares_at_the_fermi_level_percent": {"Hf 5d": 48, "Bi 6p": 30, "Ca 3d": 17, "Bi 6s": 1, "the rest": 6}, "states_at_the_fermi_level_per_eV_per_atom_of_its_element": {"Ca 3d": 0.16, "Hf 5d": 0.47, "Bi 6s": 0.002, "Bi 6p": 0.15}}, "structure": {"cell": {"a": 4.264, "c": 22.689}, "sites": [["Ca", "3a", 0, 0, 0], ["Hf", "3a", 0, 0, 0.1696], ["Bi", "3a", 0, 0, 0.576], ["Bi", "3a", 0, 0, 0.7604]], "relaxed_in": "r²SCAN+rVV10", "starting_structure": "a calculated one from the Alexandria database"}, "ground_state": {"method": "r²SCAN+rVV10", "program": "our DFT code", "energy_above_hull_meV_per_atom": 55, "magnetic_order": "none"}, "notes_on_the_results": {"notes": ["Part of Hf 5d lies far down, among the s bands, which pull its lower mark down to −7.7 eV, and can pull its centre too, which comes out at −2.55 eV, so neither is given as a value.", "Within 1.5 eV of the Fermi level the density of states, per eV and atom and averaged over about 0.1 eV, is highest (1.00) at +1.35 eV. Within 1.5 eV of the Fermi level it is lowest (0.17) at −0.30 eV.", "The remaining notes are on the crystal's structure and ground state.", "The crystal lies 55 meV per atom above another structure of this formula, one built by analogy with a form of CaHfSb₂, in space group R-3m."]}, "run_times": {"this_property": ["Our DFT code, r²SCAN+rVV10 single point with density of states, 2 runs (4 atoms, 10×10×10 k-mesh, 18×18×18 k-mesh for the density of states): 25 to 51 s each on 16 vCPUs.", "Of these, the runs added for the analysis of the shells (methods run: r²SCAN+rVV10) used 6.7 vCPU-minutes.", "Of these, the runs added for the analysis of the Fermi level (methods run: r²SCAN+rVV10) used 14 vCPU-minutes.", "A calculation may also rest on runs that weren't added for it."]}}